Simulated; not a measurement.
{"formula": "C4H2CdN2O2", "space_group": "C2/c", "property": "relaxed structure and formation energy", "method": {"name": "r²SCAN+rVV10", "program": "dft", "known_error": "On molecular and organic crystals with hydrogen in our tests, none with a Hubbard U, it put 14 formation energies 0.1 eV per atom below their measured enthalpies, and made volumes 5% too small, on average. Its competing phases and elements may have used any of our builds. Put on one zero, their energies agreed within 0.13 meV per atom in nine of ten, but about one magnetic run in fifty ended in another state."}, "notes": ["The hull is built from a list of measured and predicted phases of these elements, in the same method. Most of those were relaxed by a learned potential and then loosely by DFT, which in a few left the potential's cell as it was.", "An organic compound can lie far above the hull and still keep, since its bonds change only over high barriers.", "The groups are judged by their atoms' distances, and leave out bonds to metals.", "A label such as C1 counts that element's sites, in the structure's order.", "The formation energy is relative to hcp Cd, graphite, O₂ molecules, N₂ molecules and H₂ molecules.", "Our list of phases has no other structure of this formula, so none was compared.", "The gap in r²SCAN+rVV10 is typically 20 to 30% too narrow, by our tests."], "structure": {"cell": {"a": 12.171, "b": 10.191, "c": 7.573, "beta": 104.77}, "sites": [["Cd", "8f", 0.1336, 0.099, 0.4303], ["C", "8f", 0.0996, 0.1894, 0.9935], ["C", "8f", 0.1089, 0.3285, 0.9888], ["C", "8f", 0.1407, 0.3851, 0.8476], ["C", "8f", 0.1587, 0.3044, 0.7036], ["O", "8f", 0.0673, 0.1276, 0.1222], ["O", "8f", 0.179, 0.3512, 0.5568], ["N", "8f", 0.1227, 0.1176, 0.8606], ["N", "8f", 0.1504, 0.1737, 0.717], ["H", "8f", 0.0903, 0.3859, 0.0981], ["H", "8f", 0.1495, 0.4905, 0.8404]], "relaxed_in": "r²SCAN+rVV10", "before_relaxation": {"source": "a measured one from the Crystallography Open Database", "space_group": "C2/c", "cell": {"a": 12.276, "b": 10.277, "c": 7.532, "beta": 104.45}, "sites": [["Cd", "8f", 0.133, 0.0976, 0.4288], ["C", "8f", 0.0991, 0.1878, 0.9931], ["C", "8f", 0.1079, 0.3263, 0.9899], ["C", "8f", 0.1399, 0.3829, 0.8505], ["C", "8f", 0.1596, 0.3039, 0.7055], ["O", "8f", 0.066, 0.1262, 0.1222], ["O", "8f", 0.1822, 0.3526, 0.5603], ["N", "8f", 0.1226, 0.1166, 0.8604], ["N", "8f", 0.1507, 0.1749, 0.7142], ["H", "8f", 0.0913, 0.3776, 0.0849], ["H", "8f", 0.1494, 0.4746, 0.8482]]}}, "values": {"formation_energy_eV_per_atom": -0.326, "energy_above_hull_meV_per_atom": 250, "cohesive_energy_eV_per_atom": 5.06, "band_gap_eV": 2.24, "gap_is_direct": false, "least_direct_gap_eV": 2.27, "density_g_per_cm3": 3.25, "volume_Å3_per_atom": 10.32, "magnetic_order": "none", "covalent_groups_of_non_metals_per_formula_unit": {"C4H2N2O2": 1}, "dimensions_of_bonding": 3, "is_polar": false, "nearest_neighbours_Å": {"C–H": 1.08, "C–O": 1.29, "C–N": 1.33, "Cd–N": 2.26}, "neighbours": {"Cd": "2 N at 2.26 and 2.27 Å and 5 O (3 at 2.29 to 2.39 and 2 at 2.75 to 2.95 Å)", "C1 and C4": "1 O at 1.29 to 1.30 Å, 1 N at 1.33 to 1.34 Å and 1 C at 1.42 to 1.43 Å", "C2 and C3": "1 H at 1.08 Å and 2 C at 1.35 to 1.43 Å (C–C–C 119°)", "O1": "1 C at 1.30 Å and 3 Cd (1 at 2.29, 1 at 2.39 and 1 at 2.95 Å)", "O2": "1 C at 1.29 Å and 2 Cd at 2.32 and 2.75 Å", "N1 and N2": "1 C at 1.33 to 1.34 Å, 1 N at 1.35 Å (C–N–N 121 to 122°) and 1 Cd at 2.26 to 2.27 Å", "H1 and H2": "1 C at 1.08 Å"}, "shortest_distances_of_other_pairs_Å": {"Cd–C": 2.9, "Cd–Cd": 3.67}, "lowest_mixture_of_other_formulas": [{"formula": "C3H6N6", "space_group": "P2_1/c", "share_of_atoms": 0.455, "formation_energy_eV_per_atom": -0.23}, {"formula": "CdCO3", "space_group": "R-3c", "share_of_atoms": 0.227, "formation_energy_eV_per_atom": -1.547, "structure_is_from": "the Materials Project"}, {"formula": "C", "share_of_atoms": 0.227}, {"formula": "CdO", "space_group": "Fm-3m", "share_of_atoms": 0.091, "formation_energy_eV_per_atom": -1.313, "structure_is_from": "the Materials Project"}], "energy_above_that_mixture_meV_per_atom": 250}, "measured": ["Measured at 100 K: a = 12.276 Å, b = 10.277 Å, c = 7.532 Å and β = 104.45° (Zhu et al., Chemical Communications, 2021; COD 7127866). The relaxed volume is 1.3% smaller. In the measured cell, the relaxed fractional coordinates put every atom but H within 0.05 Å of its measured place, and every H within 0.18 Å. A measured place of H is often rough, above all where it was found with X-rays, which hardly see H and put it too near the atom that it is bonded to.", "Measured: volume 10.46 Å³/atom (100 K, diffraction)."], "notes_on_the_results": {"notes": ["DFT reaches this structure both by itself and after a learned potential has taken the relaxation's first steps. No distortion of lower symmetry was looked for, except any that an order of spins or orbitals brings, so the crystal may be unstable against one.", "Through its 5 O and 2 N, Cd shares edges with 3 Cd, and corners with 2 Cd. That count leaves out C.", "The relaxed crystal is itself among the listed phases, and the Materials Project or the COD lists a sample in its space group.", "No moments survive from a start with parallel spins.", "The band gap is indirect, from a point near k = (0.47, 0, −0.41) to the zone-boundary point k = (1, 0, 0). The least direct gap lies at a point near k = (0.44, 0, −0.47). Here k is in the reciprocal axes of the conventional cell."]}, "run_times": {"relaxation_and_ground_state": ["The learned potential PET-MAD, first guess at the structure, which DFT may not use (44 atoms): 19 s on 4 vCPUs (AMD EPYC).", "r²SCAN+rVV10 single point, 3 runs (44 atoms): from 12 s (24 k-points, spin-polarised) to 14 s (105 k-points) on 16 vCPUs (AMD EPYC), summing to 38 s.", "r²SCAN+rVV10 relaxation, 2 runs (44 atoms): 14 s (18 k-points, 7 steps) and 19 s (24 k-points, 9 steps) on 16 vCPUs (AMD EPYC).", "r²SCAN+rVV10 single point with band energies, 3 runs (44 atoms, 24 k-points): from 11 s (bands at 15 k-points) to 23 s (bands at 69 k-points) on 16 vCPUs (AMD EPYC), summing to 50 s.", "Together these used 34 vCPU-minutes."]}}